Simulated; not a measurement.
{"formula": "La7Ir4Pd", "space_group": "Cm", "property": "Bader charges", "method": {"name": "r²SCAN, with Bader's analysis of the density", "program": "our DFT code", "known_error": "In our tests on over 100 crystals, our DFT code's and VASP's mean charges of an element differed by 0.01 e in the median, and by about 0.3 e at most, in perchlorates, where our DFT code's match a calculation with all the electrons."}, "notes": ["Sites are numbered by element in the order of the structure's list, and are given only where an element's atoms differ by 0.05 e or more.", "A Bader charge is not an oxidation state: in a salt it's usually smaller, and in an alloy it also counts how the atoms share the space.", "Our own script averages the atoms' charges, and gives any maximum of the density on a bond between two like atoms of a non-metal or metalloid to those atoms.", "Electrons between the atoms, as in an electride, count as an atom's unless the density has a maximum there.", "The values leave out spin–orbit coupling."], "structure": {"cell": {"a": 13.873, "b": 4.094, "c": 12.374, "beta": 104.58}, "sites": [["La", "2a", 0, 0, 0], ["La", "2a", 0.0851, 0, 0.3038], ["La", "2a", 0.2203, 0, 0.8452], ["La", "2a", 0.3906, 0, 0.4018], ["La", "2a", 0.4806, 0, 0.709], ["La", "2a", 0.6928, 0, 0.5648], ["La", "2a", 0.7837, 0, 0.1385], ["Ir", "2a", 0.051, 0, 0.5631], ["Ir", "2a", 0.4382, 0, 0.1739], ["Ir", "2a", 0.6175, 0, 0.928], ["Ir", "2a", 0.7379, 0, 0.3531], ["Pd", "2a", 0.8505, 0, 0.7787]], "relaxed_in": "r²SCAN", "starting_structure": "a calculated one from the Alexandria database"}, "values": {"mean_charges_e": {"La": 1.31, "Ir": -1.93, "Pd": -1.47}, "charges_of_unlike_sites_e": {"La1": 1.34, "La2": 1.31, "La3": 1.34, "La4": 1.34, "La5": 1.32, "La6": 1.25, "La7": 1.3, "Ir1": -2.01, "Ir2": -1.96, "Ir3": -1.89, "Ir4": -1.86}, "mean_basin_volumes_Å3": {"La": 24.6, "Ir": 34.0, "Pd": 31.8}}, "ground_state": {"method": "r²SCAN", "program": "our DFT code", "energy_above_hull_meV_per_atom": 29, "magnetic_order": "none"}, "run_times": {"this_property": ["Our DFT code, r²SCAN single point with Bader charges (12 atoms, 288 k-points): 38 s on 16 vCPUs (AMD EPYC)."]}}